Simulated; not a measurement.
{"formula": "LiAgV2O4F4", "space_group": "P2/c", "property": "Seebeck coefficient against doping and temperature", "of": {"carriers": "electrons"}, "method": {"name": "Boltzmann equation at a constant relaxation time, on r²SCAN's bands with spin–orbit coupling", "program": "The DFT code and BoltzTraP2 26.3.1", "known_error": "In our only tests with gaps over 1 eV in r²SCAN, on three oxides and TiCoSb, whose gaps reach 2.2 eV, it fell short of all 14 measured coefficients, typically by a third. Our checks add no k-points between the lines that a note describes, so a value can occasionally be off by several times what they show, above all where many bands cross near an edge, as in a supercell."}, "notes": ["Each mass is that of one parabolic band with as many electrons and the same conductivity or Seebeck coefficient.", "While one sign of carrier conducts, the coefficient depends on how the relaxation time changes with energy, and not on its length. The second set of values has scattering in proportion to the density of states, which in doped crystals missed measurements by more, nearly always falling short, and sometimes had the wrong sign.", "Doping only moves the Fermi level in the static crystal's bands, which is crude at 10²¹ per cm³. Phonon drag and polarons are left out, and whether the crystal can be so doped or so heated isn't calculated.", "The remaining notes are on the crystal's structure and ground state.", "r²SCAN puts Cu's and Ag's filled d levels too high, so such a compound's gap is typically 0.8 to 1.5 eV too narrow, and can close."], "caution": "Some of these results are doubtful; see the notes after them.", "values": {"net_doping_per_cm3": [1e+18, 1e+19, 1e+20, 1e+21], "seebeck_coefficient_microvolt_per_K": {"300 K": [-840, -642, -443, -243], "600 K": [-858, -659, -460, -259], "900 K": [-864, -667, -468, -267]}, "seebeck_coefficient_with_scattering_by_density_of_states_microvolt_per_K": {"300 K": [-863, -665, -466, -267], "600 K": [-878, -679, -481, -279], "900 K": [-879, -682, -483, -281]}, "seebeck_coefficient_by_axis_microvolt_per_K": {"best conducting": {"300 K": [-849, -651, -452, -250], "600 K": [-859, -660, -461, -259], "900 K": [-863, -666, -467, -265]}, "second": {"300 K": [-836, -637, -438, -238], "600 K": [-864, -665, -467, -266], "900 K": [-872, -675, -476, -275]}, "third": {"300 K": [-766, -568, -369, -166], "600 K": [-808, -610, -411, -210], "900 K": [-835, -637, -439, -239]}}, "conductivity_over_relaxation_time_1e18_per_ohm_m_s": {"300 K": [0.0014, 0.014, 0.14, 1.4], "600 K": [0.0011, 0.011, 0.11, 1.1], "900 K": [0.0009, 0.009, 0.09, 0.87]}, "conductivity_over_relaxation_time_by_axis_1e18_per_ohm_m_s": {"best conducting": {"300 K": [0.0031, 0.031, 0.31, 3.1], "600 K": [0.0026, 0.026, 0.26, 2.5], "900 K": [0.002, 0.02, 0.2, 2.0]}, "second": {"300 K": [0.00088, 0.0088, 0.088, 0.86], "600 K": [0.00071, 0.0071, 0.071, 0.7], "900 K": [0.00059, 0.0059, 0.058, 0.57]}, "third": {"300 K": [0.0003, 0.003, 0.029, 0.25], "600 K": [0.00014, 0.0014, 0.014, 0.13], "900 K": [9.5e-05, 0.00095, 0.0094, 0.087]}}, "undoped_seebeck_coefficient_microvolt_per_K": {"900 K": -239}, "undoped_seebeck_coefficient_with_scattering_by_density_of_states_microvolt_per_K": {"900 K": -169}, "undoped_seebeck_coefficient_by_axis_microvolt_per_K": {"best conducting": {"900 K": -230}, "second": {"900 K": -278}, "third": {"900 K": -209}}, "undoped_conductivity_over_relaxation_time_1e18_per_ohm_m_s": {"900 K": 3.8e-05}, "undoped_conductivity_over_relaxation_time_by_axis_1e18_per_ohm_m_s": {"best conducting": {"900 K": 8.5e-05}, "second": {"900 K": 2.4e-05}, "third": {"900 K": 4e-06}}, "undoped_carriers_of_each_sign_per_cm3": {"900 K": 2.5e+16}, "fermi_level_above_the_conduction_band_bottom_eV": {"300 K": [-0.21, -0.15, -0.09, -0.02], "600 K": [-0.44, -0.32, -0.2, -0.08], "900 K": [-0.69, -0.51, -0.33, -0.15]}, "conductivity_mass_in_electron_masses": {"300 K": [20, 20, 20, 20], "600 K": [25, 25, 25, 25], "900 K": [31, 31, 31, 32]}, "seebeck_mass_in_electron_masses": {"300 K": [15, 15, 15, 14], "600 K": [8.4, 8.4, 8.3, 7.9], "900 K": [5.9, 5.9, 5.9, 5.6]}, "highest_power_factor_over_relaxation_time_1e10_W_per_m_K2_s": {"300 K": 8.2, "600 K": 7.4, "900 K": 6.2}, "doping_at_that_power_factor_per_cm3": {"300 K": 1e+21, "600 K": 1e+21, "900 K": 1e+21}, "seebeck_coefficient_at_that_power_factor_microvolt_per_K": {"300 K": -243, "600 K": -259, "900 K": -267}, "gap_of_these_bands_eV": 1.95}, "structure": {"cell": {"a": 9.859, "b": 5.718, "c": 4.856, "beta": 91.04}, "sites": [["Li", "2e", 0, 0.162, 0.25], ["Ag", "2f", 0.5, 0.1863, 0.25], ["V", "4g", 0.2477, 0.3312, 0.7483], ["O", "4g", 0.3255, 0.4057, 0.4394], ["O", "4g", 0.3514, 0.1404, 0.8755], ["F", "4g", 0.1147, 0.1408, 0.5987], ["F", "4g", 0.1237, 0.3753, 0.0502]], "relaxed_in": "r²SCAN", "starting_structure": "a measured one from the Crystallography Open Database"}, "ground_state": {"method": "r²SCAN", "program": "dft", "energy_above_hull_meV_per_atom": 0, "magnetic_order": "none"}, "notes_on_the_results": {"notes": ["The electrons are so heavy that they may hop rather than move in bands, which the calculation assumes.", "The bands have a gap of 1.95 eV, against a gap of 1.99 eV without spin–orbit coupling.", "Within 0.3 eV of their bottom, the conduction bands have minima at the zone-boundary point k = (0.5, 0, 0) (one valley), at Γ (one valley, 0.02 eV higher), at a point near k = (0.5, 0.4, −0.4) (2 valleys, 0.17 eV higher), at the zone-boundary point k = (0, 0.5, 0.5) (one valley, 0.20 eV higher) and further off at other points. Here k is in the reciprocal axes of the conventional cell. Valleys with a barrier of under 15 meV between them count as one. Where two bands cross, the interpolation can make the crossing look like a valley.", "The sums count the calculated bands' states within 1.2 eV of the band edges, with BoltzTraP2's limit on the Fermi function's argument (fd._FD_XMAX) set to 60. For the second set, our script finds the mean squared velocity at each energy in bins of 0.005 meV, on up to eight randomly shifted k-meshes.", "BoltzTraP2 interpolated the bands from 246 k-points that symmetry leaves distinct, and misses further points near the edges by about 1 meV. The crystal's lattice planes lie up to 9.9 Å apart, so each k-point near a band edge was put on a line of 12 across the zone, at right angles to those planes. As a check, the sums were repeated with lines of half as many, and with a Fourier series that is smoother from one line to the next, each time with other random shifts. That changes the given tables of Seebeck coefficients and conductivities by 5% or less, with a coefficient's size taken as at least 86 μV/K and at most 500.", "The undoped values hang on the gap, and the coefficient above all on the assumption that electrons and holes have the same relaxation time. At 900 K they hold only for a perfect crystal, since a real one's defects can outnumber so few carriers. At 300 and 600 K so few carriers cross the gap that they aren't given.", "The values without an axis are for grains of all orientations side by side. In so low a symmetry the axes are the conductivity's principal ones, which are found anew at each doping and temperature. It can conduct under 5% as well along the third as it does at best, so the coefficient there is of little use.", "The highest power factor is sought among the dopings of 10¹⁷ to 10²¹ per cm³ that give the coefficient the carriers' own sign, and leave the Fermi level within 0.5 eV of the gap. At 300, 600 and 900 K it is still rising at one of those limits."]}, "run_times": {"this_property": ["r²SCAN+SOC single point with band energies, 2 runs (24 atoms, 36 k-points): 39 s (bands at 48 k-points) and 64 s (bands at 60 k-points) on 16 vCPUs (Intel Xeon).", "r²SCAN+SOC single point with band energies (24 atoms, 36 k-points, bands at 180 k-points): 5.2 min on 16 vCPUs (Intel Xeon).", "BoltzTraP2, band interpolation and Boltzmann transport, 3 runs (24 atoms, 20 bands): from 17 s to 17 s (both of those: 246 irreducible k-points) on 4 vCPUs (AMD EPYC), summing to 51 s.", "BoltzTraP2, band interpolation and search for valleys (24 atoms, 20 bands, 72 irreducible k-points): 2 s on 4 vCPUs (AMD EPYC).", "Together these used 1.9 vCPU-hours."]}}